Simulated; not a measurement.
{"property": "XPS core-level shifts at a defect", "host": "bulk hexagonal BN", "formula": "BN", "space_group": "P6_3/mmc", "defect": "C on a site of B next to a vacancy of N", "symbol": "C_B–v_N(-2)", "charge": -2, "series": ["Core-level shifts of C in bulk hexagonal BN", "Core-level shifts of the host's atoms around a guest on a site of B next to a vacancy of N in bulk hexagonal BN"], "method": "Every value is calculated by DFT, and not measured, in the plane-wave PAW program VASP 6.6.1. The cell has 168 sites, on the measured lattice (Wyckoff, Crystal Structures, volume 1, 1963), with one mean-value k-point, a cutoff of 410 eV and the PAW files B_GW, C and N. The start is the lowest state of this charge in an earlier search of many sites, shapes and spins, in r²SCAN and HSE06. Its relaxation is in the meta-GGA r²SCAN, as a closed shell. That state's bonds, charges and core levels are used to choose at most three atoms, within 5.5 Å of the defect. On that structure, r²SCAN, the screened hybrid HSE06 and the GGA PBEsol give each one's binding energy as the difference of two total energies (ΔSCF), without and with a whole core hole. Its electron leaves the cell, the valence electrons relax, and the atoms and the other core electrons are held. The hole has no spin, and there is no spin–orbit coupling. Such an energy holds a constant of the PAW file, so only its shift is given, from a reference in the same supercell. Our own code aligns each cell with the perfect one by its far atoms' core levels, and takes out the potential of a charged defect's images, as Kumagai and Oba's point charges (Phys. Rev. B 89, 195205) in the crystal's calculated static permittivity. Bader charges are from critic2, with the smooth valence density summed in the whole density's basins, so they can differ from all-electron ones. The warm-ups start from neutral atoms' density, which in a charged cell draws a harmless warning from VASP's mixer (BRMIX).", "definitions": "A positive shift is to a higher binding energy. It's that between two peaks of one sample, with one Fermi level, in the limit of few defects. A defect that moves the Fermi level also moves all the peaks together, which isn't counted. A charged defect's own potential is counted, with no screening by free carriers or by a nearby defect of the other sign. The initial-state part is from the Kohn–Sham core level in the ground state, and the screening part is the rest, which is negative where the electrons screen the hole better than at the reference. The final state is the one that an SCF with a closed shell reached, and there are no satellites, widths or intensities. Few atoms lie beside a dilute defect, so a shift doesn't show that its peak could be seen. A small v is a vacancy.", "lab_check": "This method missed its lab check, whose mark was a mean miss of 25%. On 36 shifts of a host's atom with one or two known bonds changed, r²SCAN's mean miss was 0.63 eV, or 56% of the measured shifts' mean size (59% in HSE06 and 52% in PBEsol). Of the 34 that were measured at 0.3 eV or more, it gave 33 the right sign and 1 almost no shift, but it gave the smaller shift of Si–H in silicon the wrong sign. All are lines of O, C, Si, Ge or As, so no metal's line was checked, and none was measured at a lone defect in a bulk crystal. They are of the same bond at a surface, at an interface or in a film, where its strain, screening and charge differ. Our shift was too large in 13 of the 14 where our defect was charged (mostly O–H), and too small in 15 of the 22 where it was neutral. On 6 shifts between two forms of a guest, mostly in heavily doped or implanted samples, r²SCAN's mean miss was 2.55 eV (89%), with every sign right. Most of that miss is from two shifts in SiO₂ between forms of opposite charge, which it made about 2.5 times too large.", "known_error": "In our tests in r²SCAN, a cell about twice as large moved 35 shifts at 16 charged defects by a mean 0.02 eV (1.5% of their mean size) and at most 0.08, and 12 shifts at 6 neutral ones by a mean 0.04 eV (6%) and at most 0.15, at a deep defect in silicon. A cutoff of 600 eV with harder PAW files for the light elements moved 20 shifts by a mean 0.01 eV (0.7%). Like atoms' core levels in the perfect cells differ by up to 0.04 eV, and mostly by under 0.01, so a shift of under 0.1 eV means little. Searching 61 defects again, with three times the random moves, found a lower state at 7 of their 183 stable charges (4%).", "notes": ["In our test on one pair of gas molecules, the frozen core of this PAW file for B made the B 1s shift 7% larger than all-electron ΔSCF's in PySCF."], "lines": [{"line": "C 1s", "atom": "C2", "which": "the defect's own C", "neighbours_in_r²SCAN": "2 B at 1.48 to 1.55 Å and 1 N at 1.85 Å", "Bader_charge_in_r²SCAN_e": -1.5, "against": "the line of C_N(-1) in the same crystal", "shift_eV": {"r²SCAN": 1.89, "HSE06": 2.01, "PBEsol": 1.84}, "agreement_between_methods": "The three methods agree on the sign. They span 0.17 eV, or 9% of their mean size.", "parts_in_r²SCAN_eV": {"initial_state": 2.47, "screening": -0.58}, "alignment_and_images_included_in_r²SCAN_eV": -0.72, "reference_sites_in_r²SCAN": [{"neighbours": "3 B at 1.46 Å", "Bader_charge_e": -2.5}]}, {"line": "B 1s", "atom": "B7", "which": "the B whose bonds the defect changes most, or one of several such, which is on or near a site of its own, 1.5 Å from the nearest part of the defect", "neighbours_in_r²SCAN": "2 N at 1.47 to 1.57 Å and 1 C at 1.55 Å", "Bader_charge_in_r²SCAN_e": 2.04, "against": "the line of B in the perfect crystal", "shift_eV": {"r²SCAN": -2.49, "HSE06": -2.46, "PBEsol": -2.35}, "agreement_between_methods": "The three methods agree on the sign. They span 0.14 eV, or 6% of their mean size.", "parts_in_r²SCAN_eV": {"initial_state": -1.89, "screening": -0.6}, "alignment_and_images_included_in_r²SCAN_eV": -1.39, "reference_sites_in_r²SCAN": [{"neighbours": "3 N at 1.45 Å", "Bader_charge_e": 2.22}]}, {"line": "N 1s", "atom": "N3", "which": "the N whose bonds the defect changes most, or one of several such, which is on or near a site of its own, 1.3 Å from the nearest part of the defect", "neighbours_in_r²SCAN": "2 B at 1.44 to 1.49 Å and 1 C at 1.85 Å", "Bader_charge_in_r²SCAN_e": -1.78, "against": "the line of N in the perfect crystal", "shift_eV": {"r²SCAN": -2.05, "HSE06": -2.04, "PBEsol": -1.89}, "agreement_between_methods": "The three methods agree on the sign. They span 0.16 eV, or 8% of their mean size.", "parts_in_r²SCAN_eV": {"initial_state": -1.17, "screening": -0.88}, "alignment_and_images_included_in_r²SCAN_eV": -1.39, "reference_sites_in_r²SCAN": [{"neighbours": "3 B at 1.45 Å", "Bader_charge_e": -2.22}]}], "structure_in_r²SCAN": {"shape": "One N lies between the sites, with 3 B at 1.42 to 1.63 Å. One C lies 0.38 Å from a 3-fold site of N, with 2 B at 1.48 to 1.55 Å and 1 N at 1.85 Å. A 3-fold site of N is empty, 1.08 Å from the N and 2.39 Å from the C. A 3-fold site of B is empty, 2.04 Å from the N and 1.17 Å from the C. The two empty sites are 1.45 Å apart. Those two atoms are 2.87 Å apart.", "largest_force_eV_per_Å": 0.03, "triplet_above_the_closed_shell_at_this_structure_and_k_point_eV": 2.75, "nearest_and_most_shifted_atoms": {"columns": "atom, x, y and z (Å from the defect's middle), Bader charge (e), and initial-state shift (eV; B 1s, C 1s and N 1s) from its own site in the perfect crystal, or for one of the defect's own atoms from its reference", "rows": ["N1 -1.101 -0.389 0.780 -2.18 -3.08", "C2 1.522 0.123 -0.275 -1.50 +2.47", "N3 0.624 1.744 -0.240 -1.78 -1.17", "B4 -2.123 0.392 0.174 +2.22 -1.75", "B5 -0.961 -1.691 0.206 +2.22 -1.93", "B6 2.908 0.639 -0.296 +2.08 -3.14", "B7 1.464 -1.420 -0.160 +2.04 -1.89", "B8 -0.857 -0.244 2.387 +2.24 -1.68", "B9 -0.686 2.445 -0.164 +2.17 -0.89", "N10 -2.024 1.837 -0.059 -2.22 -1.44", "N11 0.318 -2.335 -0.020 -2.23 -1.82", "N12 3.024 2.068 -0.294 -2.24 -2.21", "N13 -3.372 -0.273 -0.216 -2.23 -1.59", "N14 -2.154 -2.439 -0.178 -2.23 -1.68", "N15 -0.836 -1.698 2.917 -2.20 -2.16", "N16 -2.108 0.503 2.913 -2.20 -2.13", "B17 1.734 2.664 -0.270 +2.19 -2.06", "N18 0.421 0.495 2.799 -2.20 -2.32"]}, "references": {"C_N(-1)": "One C lies on a 3-fold site of N, with 3 B at 1.46 Å."}, "primitive_cell_Å": ["2.5040 0.0000 0.0000", "-1.2520 2.1685 0.0000", "0.0000 0.0000 6.6610"], "supercell_matrix": [[-2, 3, -1], [-2, 3, 1], [5, 3, -1]], "nearest_image_Å": 12.8}, "run_times": ["r²SCAN relaxation in VASP, with core levels and a triplet's single point, 2 runs (167 to 168 atoms): 270 to 891 s each on 16 vCPUs (AMD EPYC).", "r²SCAN relaxation of the perfect cell in VASP, with core levels (168 atoms): 107 s on 16 vCPUs (AMD EPYC).", "r²SCAN single point in VASP, and its Bader charges in critic2, 3 runs (167 to 168 atoms): 149 to 213 s each on 16 vCPUs (AMD EPYC).", "r²SCAN single points without a core hole and with each, in VASP, from a semilocal warm-up, 4 runs (167 to 168 atoms): 284 to 498 s each on 16 vCPUs (AMD EPYC, Intel Xeon).", "HSE06 single point without a core hole, in VASP, from a semilocal warm-up, 3 runs (167 to 168 atoms): 317 to 569 s each on 16 vCPUs (AMD EPYC, Intel Xeon).", "HSE06 single point with a core hole, in VASP, from a semilocal warm-up, 6 runs (167 to 168 atoms): 361 to 568 s each on 16 vCPUs (AMD EPYC).", "PBEsol single points without a core hole and with each, in VASP, from a semilocal warm-up, 4 runs (167 to 168 atoms): 134 to 341 s each on 16 vCPUs (AMD EPYC).", "PBEsol single point without a core hole, in VASP, from a semilocal warm-up (168 atoms): 57 s on 16 vCPUs (AMD EPYC)."]}